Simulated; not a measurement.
{"formula": "Na2SnIr2S6", "space_group": "C2/m", "property": "band gap", "method": {"name": "HSE06, without phonons or spin–orbit coupling, but for the values that name the coupling", "program": "dft", "known_error": "In our tests on nine compounds of Pd, Pt or Ir without moments, none an oxide, fluoride or chloride, HSE06 missed the measured gap by 0.3 eV on average, either way."}, "notes": ["If this gap lies between the filled and the empty d levels of Ir, excitations within that shell can absorb light far below it.", "HSE06's band edges were sought on its k-mesh, at points where the ground state's bands lie at or near their edges, and where its own levels pointed to a narrower gap. So a place that symmetry doesn't fix is usually taken from those bands, and is only rough.", "The change that spin–orbit coupling makes to the gap is from HSE06 made self-consistent with it.", "Coordinates of k are in the reciprocal axes of the conventional cell."], "structure": {"cell": {"a": 6.256, "b": 10.991, "c": 6.859, "beta": 107.6}, "sites": [["Na", "4g", 0, 0.1627, 0], ["Sn", "2c", 0, 0, 0.5], ["Ir", "4h", 0, 0.3328, 0.5], ["S", "4i", 0.29, 0, 0.3053], ["S", "8j", 0.24, 0.179, 0.6937]], "relaxed_in": "r²SCAN", "starting_structure": "a calculated one from the Alexandria database"}, "values": {"band_gap_eV": 2.71, "gap_type": "indirect", "valence_top_at": "zone-boundary point k = (0, 1, 0)", "conduction_bottom_at": "near k = (0.56, 0, −0.6)", "least_direct_gap_eV": 2.81, "least_direct_gap_at": "zone-boundary point k = (0, 1, 0)", "band_gap_with_spin_orbit_eV": 2.61, "least_direct_gap_with_spin_orbit_eV": 2.71}, "ground_state": {"method": "r²SCAN", "program": "dft", "energy_above_hull_meV_per_atom": 0, "band_gap_eV": 2.06, "band_gap_with_spin_orbit_eV": 1.96, "magnetic_order": "none"}, "run_times": {"this_property": ["HSE06 single point with band energies, 2 runs (11 atoms): 13 s (3×3×3 k-mesh, bands at 4 k-points) and 23 s (45 k-points, bands at 10 k-points) on 16 vCPUs (Intel Xeon).", "HSE06+SOC single point with band energies (11 atoms, 3×3×3 k-mesh, bands at 4 k-points): 2.6 min on 16 vCPUs (Intel Xeon).", "Together these used 51 vCPU-minutes."]}}